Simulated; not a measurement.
{"formula": "Tl3U2TiSe6", "space_group": "C2/m", "property": "magnetic ground state among collinear orders", "method": {"name": "r²SCAN+rVV10", "program": "dft", "known_error": "On compounds of Ce, Yb and the actinides in our tests, it told rightly whether a magnet has a net moment or is an antiferromagnet in 29 of 41, and gave moments to 30 of 43 that have no magnetic order. Its competing phases and elements may have used any of our builds. Put on one zero, their energies agreed within 0.13 meV per atom in nine of ten, but about one magnetic run in fifty ended in another state."}, "notes": ["The moments are spins alone, and a site's is that within a sphere whose radius is about 0.4 of its atom's shortest bond.", "A label such as Se1 counts that element's sites, in the structure's order.", "The values with spin–orbit coupling rest on a further run, with no atom moved and the spins started along c. All the others leave it out. A small change in an actinide's spin doesn't show that the coupling matters little.", "The polarisation is averaged over about 0.1 eV.", "A partly filled 5f shell has several states in r²SCAN, and a calculation can end in one that is up to 0.1 eV per atom above the lowest, with another gap and another ranking of the magnetic orders.", "The moments on uranium are the spins alone, without the orbital moment, which opposes the spin and is usually as large or larger. The real moments on uranium, and their order, may be quite different, or they may vanish.", "Without a U, r²SCAN+rVV10 can turn an insulating sulfide or selenide with moments into a metal, as r²SCAN did GaV₄S₈ in our tests, though most such metals had no gap in HSE06 either.", "r²SCAN+rVV10 can give a metal moments that are too large, or that the real one lacks, and can choose the wrong order."], "caution": "Some of these results are doubtful; see the notes after them.", "values": {"magnetic_order": "ferromagnetic", "kind_of_order_is_decided_in_this_method": false, "net_moment_μB_per_formula_unit": 7.0, "magnetisation_T": 0.25, "site_moments_μB": {"U": 2.46, "Ti": 1.22, "Se1": -0.05, "Se2": -0.05}, "spin_polarisation_at_fermi_level_percent": 100, "whole_band_gap_of_the_insulating_spin_eV": 1.75, "with_spin_orbit": {"sizes_of_spin_moments_μB": {"U": 2.3, "Ti": 1.25}, "net_spin_moment_μB_per_formula_unit": 6.76}, "without_it_on_the_same_k_points": {"sizes_of_spin_moments_μB": {"U": 2.46, "Ti": 1.22}, "net_spin_moment_μB_per_formula_unit": 7.0}, "list_of_orders": [{"order": "parallel spins", "energy_meV_per_magnetic_atom": 0}, {"order": "spins opposed in none of the U–U pairs at 4.04 Å, none of the Ti–U pairs at 4.06 Å, none at 4.08 Å and all at 8.09 Å", "energy_meV_per_magnetic_atom": 1.5}, {"order": "spins opposed in none of the U–U pairs at 4.04 Å, half of the Ti–U pairs at 4.06 Å, none at 4.08 Å and none at 8.09 Å", "energy_meV_per_magnetic_atom": 27}, {"order": "spins opposed in all of the U–U pairs at 4.04 Å, half of the Ti–U pairs at 4.06 Å, all at 4.08 Å and half at 8.09 Å", "energy_meV_per_magnetic_atom": 28}, {"order": "Ti opposed to U (spins opposed in none of the U–U pairs at 4.04 Å, all of the Ti–U pairs at 4.06 Å, all at 4.08 Å and all at 8.09 Å) (0.6 μB on Ti)", "energy_meV_per_magnetic_atom": 84}]}, "structure": {"cell": {"a": 7.047, "b": 12.2, "c": 8.095, "beta": 106.95}, "sites": [["Tl", "2a", 0, 0, 0], ["Tl", "4g", 0, 0.3273, 0], ["U", "4h", 0, 0.1652, 0.5], ["Ti", "2d", 0, 0.5, 0.5], ["Se", "4i", 0.2547, 0, 0.7089], ["Se", "8j", 0.2237, 0.3427, 0.7019]], "relaxed_in": "r²SCAN+rVV10", "starting_structure": "a calculated one from the Alexandria database"}, "ground_state": {"method": "r²SCAN+rVV10", "program": "dft", "energy_above_hull_meV_per_atom": 33}, "notes_on_the_results": {"notes": ["By their coarse meshes of k-points, the list's energies can be several meV off.", "The magnetic order is undecided, since the lowest states are too close to rank with confidence. One of them has opposed spins and no net moment, and the values are for another.", "This is the lowest state found from 13 collinear starts. The list's distances and energies, per U or Ti atom, are from rougher runs with fewer k-points, on the structure relaxed from parallel spins. With the two compared states relaxed and with the full k-points, the best other state lies 1.3 meV per U or Ti atom higher. The list leaves out further states, from +36 up.", "It is a half-metal, with its gap in the minority spin. r²SCAN puts the filled 5f levels of uranium too high and the empty ones too low, which can close a gap, and then makes its magnetic order and spin polarisation unreliable.", "Spin–orbit coupling takes the ground state's density of states at the Fermi level from 0.24 to 0.29 per eV per atom."]}}